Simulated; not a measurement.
{"formula": "Sr5Nb4O15", "space_group": "P-3c1", "property": "the electronic and static permittivities, Born charges and optical vibrations at Γ", "method": {"name": "the dielectric response, starting from the crystal as relaxed in r²SCAN0", "program": "our DFT code", "run_in": "r²SCAN0", "by_quantity": ["birefringence: r²SCAN0, of the electrons alone, at long wavelengths; in size", "refractive index: r²SCAN0, of the electrons alone, at long wavelengths"], "in_general": "Perturbation theory gives the electronic permittivity and, except in most magnets, the Born charges. Where it can't take the ground state's functional, another stands in. Harmonic vibrations give the ions' part. Against measurements, r²SCAN's electronic permittivity was typically 5% off (HSE06's 2%), at worst 31% high or 66% low, and the top frequency 3%. Across 120 crystals, r²SCAN's static permittivity was typically 4% off below 20, and 21% above. Our DFT code gives the electrons' response and force constants. A repeat uses VASP. Our own scripts take slopes where runs give only forces or Berry phases, impose symmetry and sum rules, find the modes, and apply Gonze and Lee's formulas.", "caveats": ["Our DFT code calculated the response to a field and the vibrations at Γ by perturbation theory in r²SCAN0, for the relaxed crystal. The force constants come from a coarser k-mesh than usual, and are corrected by the change that r²SCAN shows between the two. The field's k-mesh was a little too coarse. So the response is corrected by two thirds of the change that r²SCAN shows from that mesh to a converged one, since HSE06's electronic permittivity changed by about that share in our tests.", "Those differ slightly, which adds to the error of any difference between the runs, and can by itself fail a check."]}, "structure": {"cell": {"a": 5.637, "c": 22.85}, "sites": [["Sr", "2a", 0, 0, 0.25], ["Sr", "4d", "1/3", "2/3", 0.0294], ["Sr", "4d", "1/3", "2/3", 0.3582], ["Nb", "4c", 0, 0, 0.0908], ["Nb", "4d", "1/3", "2/3", 0.1972], ["O", "6f", 0.4593, 0, 0.25], ["O", "12g", 0.1039, 0.3314, 0.4441], ["O", "12g", 0.1224, 0.3326, 0.6542]], "relaxed_in": "r²SCAN0", "starting_structure": "a measured one from the Crystallography Open Database"}, "values": {"electronic_permittivity": 4.03, "static_permittivity": 56.6, "refractive_index": 2.007, "birefringence": 0.12, "lowest_optical_vibration_at_Γ_in_cm⁻¹": 42, "highest_vibration_at_Γ_without_the_longitudinal_shift_in_cm⁻¹": 891, "highest_vibration_at_Γ_with_the_longitudinal_shift_in_cm⁻¹": 892}, "notes_on_the_results": {"notes": ["Our DFT code calculated the response to a field and the vibrations at Γ by perturbation theory in r²SCAN0, for the relaxed crystal. The force constants come from a coarser k-mesh than usual, and are corrected by the change that r²SCAN shows between the two. The field's k-mesh was a little too coarse. So the response is corrected by two thirds of the change that r²SCAN shows from that mesh to a converged one, since HSE06's electronic permittivity changed by about that share in our tests. Uncorrected, its mean is 4.00.", "Electronic permittivity ε∞, with the ions held: 4.19 in the plane of a and b and 3.71 along c, with a mean of 4.03. Well below the gap and above the vibrations, the mean gives a refractive index of 2.007, and the birefringence is 0.120, with the lower index for a field along c.", "Born charges in e, as means over directions, with their range over an element's sites: Sr +2.38 to +2.87, Nb +5.94 to +7.18, O −2.89 to −2.37.", "Static permittivity, with the ions free and the cell held: 74.7 in the plane of a and b and 20.4 along c, with a mean of 56.6. Of the 52.5 that the ions add to the mean, 22.7 comes from the vibration at 73 cm⁻¹ (kinetic energy 64% O, 25% Sr and 11% Nb), 9.03 from that at 138 cm⁻¹ (58% Sr and 41% O) and 5.62 from that at 226 cm⁻¹ (53% Nb and 38% O). The lowest vibration that adds 0.1 or more is at 54 cm⁻¹ (49% Sr, 26% O and 25% Nb), and adds 3.11. The polar vibrations' mean frequency, weighted by what each adds and taken over inverse squares, is 90 cm⁻¹.", "Optical vibrations at Γ, without the longitudinal shift, run from 42 to 891 cm⁻¹, and number 141. The lowest one's kinetic energy is 34% Nb, 33% O and 33% Sr, and the highest one's 99% O. With the field that a long polar wave brings, the highest frequency in any direction is 892 cm⁻¹."]}, "run_times": {"this_calculation": ["Our DFT code, r²SCAN0 DFPT Γ-point phonons with their ground state (48 atoms, 9 k-points): 32 min on 32 vCPUs (AMD EPYC).", "Our DFT code, r²SCAN DFPT Γ-point phonons with their ground state, 2 runs (48 atoms): 1.9 min (16 k-points) and 2.3 min (9 k-points) on 16 vCPUs.", "Our DFT code, r²SCAN0 single point (48 atoms, 9 k-points): 39 s on 16 vCPUs (AMD EPYC).", "Our DFT code, r²SCAN0 DFPT permittivity and Born charges with their ground state (48 atoms, 9 k-points): 4.2 min on 32 vCPUs (AMD EPYC).", "Our DFT code, r²SCAN DFPT permittivity and Born charges with their ground state (48 atoms, 9 k-points): 84 s on 16 vCPUs (AMD EPYC).", "Our DFT code, r²SCAN DFPT permittivity and Born charges with their ground state (48 atoms, 16 k-points, further k-points of its own for the field's response): 86 s on 16 vCPUs (Intel Xeon).", "Together these used 21 vCPU-hours."]}}